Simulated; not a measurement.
{"title": "A matched pair for the selective deposition of Co: CoCp(CO)₂, with AcOH as the inhibitor, on Cu(111) and on SiOCH", "precursor": "CoCp(CO)₂ [dicarbonyl(cyclopentadienyl)cobalt]", "inhibitor": "AcOH [acetic acid]", "co-reactant": "H₂ [hydrogen]", "series": ["Selective deposition: each precursor, after AcOH [acetic acid], on two surfaces. The first is bare Cu(111), and the second is methylated amorphous SiO₂ (a model of SiOCH), with 2.8 Si–CH₃ and 1.4 OH per nm²", "Selective deposition: CoCp(CO)₂ [dicarbonyl(cyclopentadienyl)cobalt], after each inhibitor, on two surfaces. The first is bare Cu(111), and the second is methylated amorphous SiO₂ (a model of SiOCH), with 2.8 Si–CH₃ and 1.4 OH per nm²"], "method": "Plane-wave PAW DFT, on periodic slabs. Learned potentials quenched any glass and proposed the poses and paths, and r²SCAN+rVV10 refined the lowest, so it gives the structures, bond lengths and charges. The other functionals' energies are single points on those structures, with hybrids only where the slab has a gap. A lower pose or path may exist, and only a few sorts of first reaction were searched. On a layer those were up to three sorts at what is left of the surface, and one attack on the inhibitor.", "known_errors": "Such calculations failed our test of whether they predict a measured selectivity. A kinetic rule, which we fixed beforehand, turned their energies into a call of growth on one surface, on the other, or with no selectivity. It was right for 22 of 50 published cases (44%), where always saying “no selectivity” is right for 25. Of the 25 selective cases it got 6 and had 3 backwards, and it called 9 of the other 25 selective. Where all the functionals agreed it was right for 19 of 38. On 24 further cases it got 11, as does that same guess. This tests the slabs, the energies and that rule together, and says nothing of any one energy's accuracy. The simpler comparisons of rates that are given here weren't tested themselves, and neither they nor the methods' agreement should be read as a forecast of whether or where a film grows. Each surface is one small, ideal patch, which is taken to stay as it is. A rate is that of the most reactive site that was found, however scarce, so a face with few such sites can seem as reactive as one with many. Steps, grain boundaries, dirt, later reactions, the precursor's decomposition in the gas and the growth of nuclei are left out, so a ratio of first steps' rates isn't a film's selectivity. This method's transition states missed our check against measurements: r²SCAN+rVV10 put 18 of 19, mostly of small molecules on silicon and metals, lower against the gas than experiments do, and was off by 0.38 eV on average (76% of their mean size, or 3.7 decades in a rate at 250 °C), and rev-vdW-DF2 by 0.30 eV (59%). A second check judged r²SCAN+rVV10's mean errors by pass marks that we fixed beforehand. Its measurements are mostly of small molecules, and its desorptions mostly of weakly bound ones, near 200 K. The 55 free-energy barriers to desorption from metals were 22% off, mostly too high, which passes, but is no better than guessing one value for all (rev-vdW-DF2 was 30% off, mostly too low, and misses). Without Au and Ag r²SCAN+rVV10's error is 32%, which would miss. The 31 on bare oxides and graphite were 18% off, which passes (rev-vdW-DF2 was 29% off, and misses). The 20 prefactors of desorption were 1.5 decades off, mostly too high, which only just passes, but is no better than guessing one value for all. The 16 free-energy barriers to a first reaction on metals were 26% off, mostly too low, which misses (rev-vdW-DF2 was 26% off, mostly too low, and misses). The 14 free-energy barriers to a layer's decomposition on metals were 51% off, mostly too high, which misses, and is no better than guessing one value for all (rev-vdW-DF2 was 50% off, and misses). The worst was four times too high, in a perfect layer that left its fragments no free site, and 3 more layers gave no value. The 10 chances that a precursor reacts at a collision were 4.2 decades off, too high in 8, which misses, and is no better than guessing one value for all (rev-vdW-DF2 was 4.0 decades off, too high in 8, and misses). About half of those references are our estimates from the dose that saturates a face, whereas the calculation is for its best site. The 12 chances that H₂ or CH₄ reacts at a collision with a metal were 1.6 decades off, too high in 12, which passes (rev-vdW-DF2 was 1.0 decades off, too high in 10, and passes). The 43 full layers' densities were 27% off, which misses. On metals the outcome was right for 42 of 43 molecules that react on heating, and 18 of 27 that leave whole, which misses. Another 5 of its slowest cases hadn't ended. No rate was checked for a precursor of Mo, Ru or Hf, on a native oxide, or for any precursor on a layer. The SiOCH slab may not be in its lowest form. ", "definitions": "Energies are electronic ones, in eV, with no zero-point term. A binding energy, a top and a reaction energy count from the surface and the molecule apart, and are negative where they lie lower. A reaction's top is its highest saddle, or what stands in for one, and its products may lie higher still. Its barrier is that top above the whole molecule's bound state, as it's given. No barrier was searched between that state and the gas or a path's start, so the desorption barrier is taken as the binding's size. A reaction's values are those of the site where its path was followed, and its product may lie lower at another. A table of the fastest reaction's rates takes each method's own fastest at each temperature. But on a layer each reaction's way in from the gas was followed too, and gives the top where it's the harder step. A layer's loss counts from the intact layer, with any co-reactant apart. It's that of one of the better-held molecules, so a weaker one may go sooner, and the last ones later. A method that has no value for it is given r²SCAN+rVV10's in the fates. Those and the uptakes are a freshly dosed layer's, before any co-reactant. A star marks what is bound to the surface, and ·H a molecule or ligand that has taken up a hydrogen.", "rates": {"about": "Rates are by transition-state theory, from each named method's energies on r²SCAN+rVV10's structures, with a value for each temperature. The spread is the range of the methods' logarithms. rev-vdW-DF2 and optB88-vdW are close kin, so their agreement shows little. Gases are ideal, with their translation, rigid rotation, symmetry number and spin. Calculated vibrations are r²SCAN+rVV10's harmonic ones, of the whole molecule and of the surface's light atoms that it engages. A small imaginary one counts as real, and any under 50 cm⁻¹ is raised to that. Estimated vibrations come from a rule of ours, which turns a gas's rigid motions into soft vibrations and is fitted to calculated ones, so their prefactors are only typical ones. On 919 calculated states, most of them outside that fit, it misses the free energy's thermal part by 12% on average (about 13-fold in a rate at 280 °C), and by far more with bulky ligands, so it's shifted to match a like calculated state where there is one. For a bulky precursor that is bonded or reacting on an insulator's layer, that shift instead comes from fits of ours to how tightly its structure is held, made on about 4,000 calculated states. With each face left out in turn, they miss those states' thermal part by 5% on average (about threefold in a rate at 250 °C). They're less sure in the most crowded states, and at a top that is no saddle. On a conductor's layer the same fits are used, and are less sure, since they were made on insulators. They're corrected there by half of their mean miss on the clean face, for that precursor or else for others. Every site is taken to cover 0.2 nm², to match the calculated one, to ignore its neighbours and to trap each molecule that strikes it while it's empty. Desorption follows from that by detailed balance. “At once” marks a constant over kT/h, about 10¹³ s⁻¹, where this theory fails and no spread is given. A reaction's rate is how fast an unreacted site is converted for good, if that were its only reaction. A product can fall back until its by-product leaves, or until a further step uses it up, which is assumed to take a second. Only the time that a site spends unreacted is counted, so a rate can exceed that step's. A layer's group that leaves as a molecule counts as lost only once it's in the gas. An H atom that splits off an arriving molecule on a metal is assumed not to return. The rate includes the wait for a molecule, so it can't exceed the collisions, and methods that all reach that limit may still differ on the barrier. Tunnelling, other conformers and a weakly bound molecule's free gliding are left out, so the spread isn't the whole error. These are single steps on an ideal face, and not rates of growth.", "celsius": [150, 250, 350], "pressures_Pa": {"precursor": 10, "inhibitor": 100, "co-reactant": 100}}, "surfaces": {"Cu(111)": {"is": "bare Cu(111)", "work_function_eV": {"r²SCAN+rVV10": 4.93}}, "SiOCH": {"is": "methylated amorphous SiO₂ (a model of SiOCH), with 2.8 Si–CH₃ and 1.4 OH per nm²", "note": "This is one patch of 1.5 nm² of one glass, whose sites differ from each other and from other patches'. It has strained small rings, and hollows about 5 Å deep. Its methyls are all on top, where a real low-k film also has them inside, and often pores.", "slab's_band_edges_from_the_vacuum_eV": {"r²SCAN+rVV10": {"highest_filled": -7.73, "lowest_empty": -1.43}, "HSE06-D3(BJ)": {"highest_filled": -8.57, "lowest_empty": -1.24}}}}, "precursor_on_the_clean_surfaces": {"SiOCH": {"cell": "1.45 nm², 109 atoms before the gas, 1×1 k-points and 540 eV", "whole_molecule": {"held_by": "no bond or hydrogen bond, going by distances", "shortest_distances_Å": {"its C to the face's H": 2.5}, "bader_charge_of_the_bound_molecule_e": 0.03, "binding_energy_eV": {"r²SCAN+rVV10": -0.75, "rev-vdW-DF2": -0.63, "optB88-vdW": -0.94, "HSE06-D3(BJ)": -0.82, "ωB97M-V": -0.81, "spread": "0.31 eV (41%)"}, "vibrations": "calculated", "desorption": {"log10_prefactor_per_second_at_250_C": 17.6, "log10_rate_constant_per_second": {"r²SCAN+rVV10": [10.1, 11.5, 12.5], "rev-vdW-DF2": [11.4, 12.6, "at once"], "optB88-vdW": [7.8, 9.7, 10.9], "HSE06-D3(BJ)": [9.2, 10.8, 11.9], "ωB97M-V": [9.3, 10.9, 11.9], "spread": [3.6, 2.9, null]}}}, "fastest_reaction_by_r²SCAN+rVV10_at_250_C": {"equation": "O–H* + CoCp(CO)₂ → O–Co(CO)₂* + CpH", "sort": "exchange of its C₅H₅ with the face's O–H", "lengths_at_its_top_Å": {"O–H, parting": 1.38, "H–C, forming": 1.28, "Co–O, forming": 1.88}, "barrier_eV": {"r²SCAN+rVV10": 1.86, "rev-vdW-DF2": 1.75, "optB88-vdW": 1.74, "HSE06-D3(BJ)": 1.87, "ωB97M-V": 2.0, "spread": "0.26 eV (14%)"}, "top_eV": {"r²SCAN+rVV10": 1.12, "rev-vdW-DF2": 1.12, "optB88-vdW": 0.8, "HSE06-D3(BJ)": 1.05, "ωB97M-V": 1.19, "spread": "0.39 eV (35%)"}, "reaction_energy_with_the_by_product_in_the_gas_eV": {"r²SCAN+rVV10": 1.64, "rev-vdW-DF2": 1.52, "optB88-vdW": 1.27, "HSE06-D3(BJ)": 1.38, "ωB97M-V": 1.47, "spread": "0.37 eV (23%)"}, "desorption_barrier_of_the_by_product_eV": {"r²SCAN+rVV10": 0.84, "rev-vdW-DF2": 0.72, "optB88-vdW": 0.83, "HSE06-D3(BJ)": 0.71, "ωB97M-V": 0.82, "spread": "0.13 eV (15%)"}, "vibrations": "calculated", "log10_prefactor_per_second_at_250_C": 12.6}, "other_reactions": [{"equation": "CoCp(CO)₂ → Co(C₅H₅)(CO)* + CO", "r²SCAN+rVV10": {"top_eV": 1.21, "reaction_energy_with_the_by_product_in_the_gas_eV": 1.65}}]}}, "inhibitor_on_the_clean_surfaces": {"Cu(111)": {"cell": "0.88 nm², 64 atoms before the gas, 4×4 k-points and 540 eV", "whole_molecule": {"held_by": "1 bond between its O and the face's Cu", "shortest_distances_Å": {"its O to the face's Cu": 2.08}, "bader_charge_of_the_bound_molecule_e": -0.03, "binding_energy_eV": {"r²SCAN+rVV10": -0.67, "rev-vdW-DF2": -0.47, "optB88-vdW": -0.52, "spread": "0.20 eV (30%)"}, "vibrations": "calculated", "desorption": {"log10_prefactor_per_second_at_250_C": 16.1, "log10_rate_constant_per_second": {"r²SCAN+rVV10": [9.0, 10.4, 11.3], "rev-vdW-DF2": [11.4, 12.3, 12.9], "optB88-vdW": [10.8, 11.8, 12.5], "spread": [2.4, 1.9, 1.6]}}}, "fastest_reaction_by_r²SCAN+rVV10_at_250_C": {"equation": "AcOH → OAc* + H*, by O–H scission", "doubts": ["Some of these results are doubtful; see the notes after them."], "sort": "scission of its O–H bond", "lengths_at_its_top_Å": {"O–H, parting": 1.51}, "bader_charge_of_the_gas's_atoms_at_its_end_e": -0.95, "barrier_eV": {"r²SCAN+rVV10": 0.68, "rev-vdW-DF2": 0.71, "optB88-vdW": 0.72, "spread": "0.04 eV (6%)"}, "vibrations": "calculated", "log10_prefactor_per_second_at_250_C": 13.1, "notes_on_the_results": {"doubts": ["By r²SCAN+rVV10 at 250 °C its H could return within a second, so its rate holds only if that H is carried off."]}}, "log10_rate_of_the_fastest_reaction_per_site_per_second": {"r²SCAN+rVV10": [3.5, 3.2, 3.1], "rev-vdW-DF2": [0.8, 1.0, 1.2], "optB88-vdW": [1.3, 1.4, 1.6], "spread": [2.7, 2.2, 1.9]}, "other_reactions": [{"equation": "AcOH → C₂H₃O₂* + H*, by C–H scission"}]}, "SiOCH": {"cell": "1.45 nm², 109 atoms before the gas, 1×1 k-points and 540 eV", "doubts": ["Some of these results are doubtful; see the notes after them."], "whole_molecule": {"held_by": "1 hydrogen bond between its O and the face's H and 1 hydrogen bond between its H and the face's O", "shortest_distances_Å": {"its O to the face's H": 1.76, "its H to the face's O": 1.98}, "bader_charge_of_the_bound_molecule_e": 0.01, "binding_energy_eV": {"r²SCAN+rVV10": -0.85, "rev-vdW-DF2": -0.79, "optB88-vdW": -0.95, "HSE06-D3(BJ)": -0.86, "ωB97M-V": -0.85, "spread": "0.16 eV (19%)"}, "vibrations": "calculated", "desorption": {"log10_prefactor_per_second_at_250_C": 17.1, "log10_rate_constant_per_second": {"r²SCAN+rVV10": [8.2, 9.9, 11.1], "rev-vdW-DF2": [8.9, 10.5, 11.5], "optB88-vdW": [7.0, 8.9, 10.2], "HSE06-D3(BJ)": [8.1, 9.9, 11.0], "ωB97M-V": [8.2, 9.9, 11.1], "spread": [1.9, 1.6, 1.3]}}}, "fastest_reaction_by_r²SCAN+rVV10_at_250_C": {"equation": "OH* + AcOH → OAc* + H₂O", "sort": "condensation of its O–H with the face's O–H group", "lengths_at_its_top_Å": {"O–H, parting": 1.18, "Si–O, parting": 1.8, "H–O, forming": 1.21, "Si–O, forming": 1.83}, "barrier_eV": {"r²SCAN+rVV10": 0.83, "rev-vdW-DF2": 0.84, "optB88-vdW": 0.92, "HSE06-D3(BJ)": 0.91, "ωB97M-V": 0.94, "spread": "0.11 eV (13%)"}, "reaction_energy_with_the_by_product_in_the_gas_eV": {"r²SCAN+rVV10": 0.08, "rev-vdW-DF2": 0.09, "optB88-vdW": 0.02, "HSE06-D3(BJ)": 0.06, "ωB97M-V": 0.04, "spread": "0.07 eV"}, "desorption_barrier_of_the_by_product_eV": {"r²SCAN+rVV10": 0.4, "rev-vdW-DF2": 0.36, "optB88-vdW": 0.4, "HSE06-D3(BJ)": 0.39, "ωB97M-V": 0.37, "spread": "0.04 eV (10%)"}, "vibrations": "calculated", "log10_prefactor_per_second_at_250_C": 11.6}, "log10_rate_of_the_fastest_reaction_per_site_per_second": {"r²SCAN+rVV10": [0.1, 0.1, 0.0], "rev-vdW-DF2": [-0.7, -0.6, -0.5], "optB88-vdW": [0.3, 0.2, 0.2], "HSE06-D3(BJ)": [-0.7, -0.6, -0.5], "ωB97M-V": [-1.2, -1.0, -0.9], "spread": [1.5, 1.2, 1.1]}, "other_reactions": [{"equation": "AcOH → OAc* + H*, by O–H scission, opening one of the face's Si–O bonds", "notes_on_the_results": {"doubts": ["At 250 °C its product mostly falls back."]}}], "notes_on_the_results": {"doubts": ["The search for poses also met a reacted state (AcOH → C₂H₄O₂(CH₃)*, with what it took from the face in brackets) at about -1.0 eV in r²SCAN+rVV10, below the bound molecule and every product on the surface that is given. No path to it is given, so the molecule may be held more firmly than these values and rates suggest."]}}}, "inhibitor_layers": {"Cu(111)": {"form": "a layer of C₂H₃O₂ from AcOH, held by O–Cu bonds (AcOH → C₂H₃O₂* + ½ H₂)", "molecules_in_the_cell": 10, "molecules_per_nm2": 6.7, "height_Å": 4.5, "bonds_to_the_face": {"O–Cu": {"for_each_molecule": 2.2, "mean_Å": 2.01}}, "share_of_the_face_hidden_from_above": 0.97, "widest_opening_from_above_Å": 0.6, "widest_opening_with_one_missing_Å": 2.1, "energy_of_adding_the_first_eV": {"r²SCAN+rVV10": -0.81, "rev-vdW-DF2": -0.52, "optB88-vdW": -0.62, "spread": "0.29 eV (36%)"}, "loss_by_heat": {"equation": "C₂H₃O₂* → C₂H₃O* + O*", "doubts": ["An acid's layer on a metal may also decompose by C–H scission, which wasn't searched, and so may go far sooner than this.", "Some of these results are doubtful; see the notes after them."], "top_eV": {"r²SCAN+rVV10": 2.34, "rev-vdW-DF2": 2.34, "optB88-vdW": 2.38, "spread": "0.04 eV (2%)"}, "reaction_energy_eV": {"r²SCAN+rVV10": 2.23, "rev-vdW-DF2": 2.28, "optB88-vdW": 2.32, "spread": "0.09 eV (4%)"}, "vibrations": "calculated and estimated", "log10_rate_of_crossing_its_top_per_molecule_per_second": {"r²SCAN+rVV10": [-14.0, -8.8, -5.3], "rev-vdW-DF2": [-14.0, -8.8, -5.3], "optB88-vdW": [-14.5, -9.2, -5.6], "spread": [0.5, 0.4, 0.3]}, "notes_on_the_results": {"doubts": ["By r²SCAN+rVV10 at 250 °C its product mostly falls back, so its rate of crossing is an upper limit on its decomposing by this path.", "In C₂H₃O₂* → C₂H₃O* + O* nothing was followed to the gas. Its products lie where the path ended, which may be far above their lowest places. So the molecule may decompose nearly as fast as it crosses that top.", "At the top of C₂H₃O₂* → CH₃* + CO₂ one of the face's Cu atoms is pulled 3.0 Å out of it. The top's energy includes that, so it isn't the reaction's on a flat face."]}}, "loss_by_H₂": {"equation": "C₂H₃O₂* + H₂ → AcOH + H*", "doubts": ["Some of these results are doubtful; see the notes after them."], "top_eV": {"r²SCAN+rVV10": 0.69, "rev-vdW-DF2": 0.73, "optB88-vdW": 0.78, "spread": "0.09 eV (13%)"}, "reaction_energy_with_the_by_product_in_the_gas_eV": {"r²SCAN+rVV10": 0.86, "rev-vdW-DF2": 0.68, "optB88-vdW": 0.94, "spread": "0.26 eV (30%)"}, "the_same_with_the_product_settled_to_a_lower_form_which_the_rates_do_not_use_eV": {"r²SCAN+rVV10": 0.64, "rev-vdW-DF2": 0.46, "optB88-vdW": 0.72, "spread": "0.26 eV (41%)"}, "vibrations": "calculated", "log10_rate_per_molecule_per_second": {"r²SCAN+rVV10": [-5.0, -3.4, -2.3], "rev-vdW-DF2": [-5.5, -3.8, -2.6], "optB88-vdW": [-6.1, -4.2, -3.0], "spread": [1.1, 0.8, 0.7]}, "notes_on_the_results": {"doubts": ["A stretch of its way has no located saddle, and a higher one may lie there."]}}}, "SiOCH": {"form": "a layer of C₂H₃O₂ from AcOH, held by O–Si bonds, in place of some of the face's OH (AcOH + OH* → C₂H₃O₂* + H₂O)", "doubts": ["Some of these results are doubtful; see the notes after them."], "molecules_in_the_cell": 1, "molecules_per_nm2": 0.7, "height_Å": 2.2, "bonds_to_the_face": {"O–Si": {"for_each_molecule": 1.0, "mean_Å": 1.66}}, "share_of_the_face_hidden_from_above": 0.12, "widest_opening_from_above_Å": 12.2, "face's_protons_left_in_the_cell": {"O–H": 1}, "energy_of_adding_the_first_eV": {"r²SCAN+rVV10": 0.01, "rev-vdW-DF2": 0.06, "optB88-vdW": -0.03, "HSE06-D3(BJ)": 0.01, "ωB97M-V": -0.04, "spread": "0.10 eV"}, "loss_by_H₂": {"equation": "C₂H₃O₂* + H₂ → AcOH + H*", "top_eV": {"r²SCAN+rVV10": 1.41, "rev-vdW-DF2": 1.36, "optB88-vdW": 1.42, "HSE06-D3(BJ)": 1.37, "ωB97M-V": 1.59, "spread": "0.23 eV (16%)"}, "reaction_energy_with_the_by_product_in_the_gas_eV": {"r²SCAN+rVV10": 1.08, "rev-vdW-DF2": 0.92, "optB88-vdW": 1.07, "HSE06-D3(BJ)": 0.93, "ωB97M-V": 1.06, "spread": "0.16 eV (15%)"}, "vibrations": "calculated", "log10_rate_per_molecule_per_second": {"r²SCAN+rVV10": [-14.5, -11.2, -8.9], "rev-vdW-DF2": [-13.9, -10.6, -8.4], "optB88-vdW": [-14.7, -11.3, -8.9], "HSE06-D3(BJ)": [-14.0, -10.7, -8.5], "ωB97M-V": [-16.7, -12.9, -10.3], "spread": [2.8, 2.3, 1.9]}}, "notes_on_the_results": {"doubts": ["The layer that we call full hides 12% of the face, not counting the face's own groups, and has an opening 12.2 Å wide. Molecules in another form might fill that."]}}}, "precursor_on_a_full_layer": {"Cu(111)": {"cell": "1.48 nm², with 178 atoms in the slab and its layer, 2×2 k-points and a cutoff of 540 eV", "not_searched": ["The clean face's reaction CoCp(CO)₂ → C₇H₄CoO₂* + H*, by C–H scission wasn't searched here.", "The products of scission of its Co–CO bond didn't keep their bonds as DFT relaxed them.", "The products of scission of its Co–C₅H₅ bond didn't keep their bonds as DFT relaxed them."], "whole_molecule": {"held_by": "no bond or hydrogen bond, going by distances", "shortest_distances_Å": {"its C to an inhibitor's H": 2.7}, "height_of_its_Co_above_the_undisturbed_layer's_highest_heavy_atom_Å": 3.1, "bader_charge_of_the_bound_molecule_e": 0.01, "binding_energy_eV": {"r²SCAN+rVV10": -0.45, "rev-vdW-DF2": -0.37, "optB88-vdW": -0.57, "spread": "0.20 eV (44%)"}, "vibrations": "estimated", "desorption": {"log10_rate_constant_per_second": {"r²SCAN+rVV10": ["at once", "at once", "at once"], "rev-vdW-DF2": ["at once", "at once", "at once"], "optB88-vdW": [11.7, 12.8, "at once"]}}}, "fastest_reaction_by_r²SCAN+rVV10_at_250_C": {"equation": "[C₂H₃O₂]* + CoCp(CO)₂ → [C₂H₃O₂]Co(C₅H₅)(CO)* + CO, where the inhibitor's group is in square brackets", "doubts": ["Some of these results are doubtful; see the notes after them."], "sort": "an attack at a lone pair of the inhibitor's O", "lengths_at_its_top_Å": {"Co–C, parting": 2.11, "Co–O, forming": 2.01}, "barrier_eV": {"r²SCAN+rVV10": 1.73, "rev-vdW-DF2": 1.81, "optB88-vdW": 1.72, "spread": "0.09 eV (5%)"}, "top_eV": {"r²SCAN+rVV10": 1.28, "rev-vdW-DF2": 1.43, "optB88-vdW": 1.15, "spread": "0.28 eV (22%)"}, "reaction_energy_with_the_by_product_in_the_gas_eV": {"r²SCAN+rVV10": 1.43, "rev-vdW-DF2": 1.39, "optB88-vdW": 1.15, "spread": "0.28 eV (20%)"}, "desorption_barrier_of_the_by_product_eV": {"r²SCAN+rVV10": 0.15, "rev-vdW-DF2": 0.12, "optB88-vdW": 0.18, "spread": "0.06 eV (40%)"}, "vibrations": "estimated", "log10_prefactor_per_second_at_250_C": 12.3, "notes_on_the_results": {"doubts": ["The single point of the reaction's top lies 0.24 eV below the run that made its structure, so the two are probably in different electronic states."]}}, "log10_rate_of_the_fastest_reaction_per_site_per_second": {"r²SCAN+rVV10": [-16.5, -13.5, -11.5], "rev-vdW-DF2": [-18.3, -15.0, -12.7], "optB88-vdW": [-14.9, -12.2, -10.4], "spread": [3.4, 2.8, 2.3]}}, "SiOCH": {"cell": "1.45 nm², with 114 atoms in the slab and its layer, 1×1 k-points and a cutoff of 540 eV", "whole_molecule": {"held_by": "no bond or hydrogen bond, going by distances", "shortest_distances_Å": {"its H to the face's O": 2.43}, "height_of_its_Co_above_the_undisturbed_layer's_highest_heavy_atom_Å": -1.5, "bader_charge_of_the_bound_molecule_e": 0.02, "binding_energy_eV": {"r²SCAN+rVV10": -0.73, "rev-vdW-DF2": -0.59, "optB88-vdW": -0.93, "HSE06-D3(BJ)": -0.77, "ωB97M-V": -0.82, "spread": "0.34 eV (47%)"}, "vibrations": "estimated", "desorption": {"log10_prefactor_per_second_at_250_C": 17.2, "log10_rate_constant_per_second": {"r²SCAN+rVV10": [9.8, 11.3, 12.2], "rev-vdW-DF2": [11.5, 12.6, "at once"], "optB88-vdW": [7.4, 9.3, 10.6], "HSE06-D3(BJ)": [9.4, 10.9, 11.9], "ωB97M-V": [8.7, 10.4, 11.5], "spread": [4.1, 3.3, null]}}}, "fastest_reaction_by_r²SCAN+rVV10_at_250_C": {"equation": "CoCp(CO)₂ → Co(C₅H₅)(CO)* + CO", "sort": "loss of its CO to the gas", "lengths_at_its_top_Å": {"Co–C, parting": 2.7, "Co–O, forming": 2.1}, "barrier_eV": {"r²SCAN+rVV10": 2.17, "rev-vdW-DF2": 2.18, "optB88-vdW": 2.2, "HSE06-D3(BJ)": 1.86, "ωB97M-V": 1.69, "spread": "0.51 eV (24%)"}, "top_eV": {"r²SCAN+rVV10": 1.45, "rev-vdW-DF2": 1.6, "optB88-vdW": 1.27, "HSE06-D3(BJ)": 1.09, "ωB97M-V": 0.87, "spread": "0.73 eV (50%)"}, "reaction_energy_with_the_by_product_in_the_gas_eV": {"r²SCAN+rVV10": 1.62, "rev-vdW-DF2": 1.67, "optB88-vdW": 1.43, "HSE06-D3(BJ)": 1.31, "ωB97M-V": 0.97, "spread": "0.70 eV (43%)"}, "desorption_barrier_of_the_by_product_eV": {"r²SCAN+rVV10": 0.23, "rev-vdW-DF2": 0.23, "optB88-vdW": 0.33, "HSE06-D3(BJ)": 0.26, "ωB97M-V": 0.25, "spread": "0.10 eV (43%)"}, "vibrations": "estimated", "log10_prefactor_per_second_at_250_C": 12.7}, "log10_rate_of_the_fastest_reaction_per_site_per_second": {"r²SCAN+rVV10": [-18.2, -14.8, -12.5], "rev-vdW-DF2": [-20.0, -16.3, -13.7], "optB88-vdW": [-16.1, -13.1, -11.1], "HSE06-D3(BJ)": [-14.0, -11.4, -9.7], "ωB97M-V": [-11.4, -9.3, -7.9], "spread": [8.6, 7.0, 5.8]}, "other_reactions": [{"equation": "O–H* + CoCp(CO)₂ → O–Co(CO)₂* + CpH", "r²SCAN+rVV10": {"top_eV": 1.88, "reaction_energy_with_the_by_product_in_the_gas_eV": 2.2}}, {"equation": "[C₂H₃O₂]* + CoCp(CO)₂ → [C₂H₃O₂]Co(C₅H₅)(CO)* + CO, where the inhibitor's group is in square brackets", "r²SCAN+rVV10": {"top_eV": 1.52, "reaction_energy_with_the_by_product_in_the_gas_eV": 1.44}}]}}, "precursor_on_a_layer_with_one_molecule_missing": {"Cu(111)": {"cell": "1.48 nm², with 171 atoms in the slab and its layer, 2×2 k-points and a cutoff of 540 eV", "not_searched": ["The clean face's reaction CoCp(CO)₂ → C₇H₄CoO₂* + H*, by C–H scission wasn't searched here.", "The products of scission of its Co–C₅H₅ bond didn't keep their bonds as DFT relaxed them."], "whole_molecule": {"held_by": "no bond or hydrogen bond, going by distances", "shortest_distances_Å": {"its H to an inhibitor's O": 2.4}, "height_of_its_Co_above_the_undisturbed_layer's_highest_heavy_atom_Å": 2.1, "bader_charge_of_the_bound_molecule_e": 0.0, "binding_energy_eV": {"r²SCAN+rVV10": -0.69, "rev-vdW-DF2": -0.55, "optB88-vdW": -0.78, "spread": "0.23 eV (33%)"}, "vibrations": "estimated", "desorption": {"log10_prefactor_per_second_at_250_C": 17.2, "log10_rate_constant_per_second": {"r²SCAN+rVV10": [10.2, 11.6, 12.5], "rev-vdW-DF2": [12.0, 13.0, "at once"], "optB88-vdW": [9.2, 10.7, 11.8], "spread": [2.8, 2.3, null]}}}, "fastest_reaction_by_r²SCAN+rVV10_at_250_C": {"equation": "[C₂H₃O₂]* + CoCp(CO)₂ → [C₂H₃O₂]Co(C₅H₅)(CO)* + CO, where the inhibitor's group is in square brackets", "doubts": ["Its by-product was started where a simple model of dispersion holds it well, so it may bind more strongly elsewhere on the surface."], "sort": "an attack at a lone pair of the inhibitor's O", "lengths_at_its_top_Å": {"Co–C, parting": 2.87, "Co–O, forming": 2.0}, "barrier_eV": {"r²SCAN+rVV10": 1.79, "rev-vdW-DF2": 1.93, "optB88-vdW": 1.8, "spread": "0.14 eV (8%)"}, "top_eV": {"r²SCAN+rVV10": 1.09, "rev-vdW-DF2": 1.39, "optB88-vdW": 1.02, "spread": "0.37 eV (34%)"}, "reaction_energy_with_the_by_product_in_the_gas_eV": {"r²SCAN+rVV10": 1.14, "rev-vdW-DF2": 1.2, "optB88-vdW": 0.92, "spread": "0.28 eV (25%)"}, "desorption_barrier_of_the_by_product_eV": {"r²SCAN+rVV10": 0.15, "rev-vdW-DF2": 0.12, "optB88-vdW": 0.18, "spread": "0.06 eV (40%)"}, "vibrations": "estimated", "log10_prefactor_per_second_at_250_C": 13.0}, "log10_rate_of_the_fastest_reaction_per_site_per_second": {"r²SCAN+rVV10": [-13.4, -10.9, -9.2], "rev-vdW-DF2": [-16.9, -13.8, -11.6], "optB88-vdW": [-12.6, -10.3, -8.6], "spread": [4.3, 3.5, 3.0]}, "other_reactions": [{"equation": "CoCp(CO)₂ → Co(C₅H₅)(CO)* + CO*", "doubts": ["Some of these results are doubtful; see the notes after them."], "r²SCAN+rVV10": {"top_eV": 0.93, "reaction_energy_eV": 0.76}, "notes_on_the_results": {"doubts": ["At 250 °C its product mostly falls back.", "The search moved inhibitors by up to 4.6 Å across the face, and the energies include that. No barrier to those moves was calculated, so the layer may block more than this shows."]}}]}, "SiOCH": "The cell holds one molecule, so this is the clean surface."}, "comparison": {"about": "These are calculated steps on ideal slabs, and no forecast of whether or where a film grows, even where the methods agree. A rule that we built on such steps called 22 of 50 published cases of selective deposition rightly (44%), where always saying “no selectivity” gets 25. What follows comes from the same states as the rates above. The precursor's uptake is how often an empty site gains it for at least a second. Where the bound molecule stays that long, every collision is assumed to count, less any that a calculated saddle before that state turns back. Otherwise it's the collisions times the chance of its likeliest reaction that leaves its central atom there. It has a range where a product can fall back or carry that atom off, or where the whole molecule, if it ignored its neighbours, would fill most sites but leaves within a second, as the further step that uses that state up takes a second or no time. Where r²SCAN+rVV10 has a by-product leave within that second, its calculated exit is the further step, and gives no range. By our own criterion the inhibitor stays where a lone molecule takes the layer's form within 100 s at 100 Pa, and then can't return to the gas within a second. A form that loses an H to a metal, or an acidic one to a bare metallic nitride's N or a metal's adsorbed O (whose hop to the metal is assumed), stays instead unless it's over 0.2 eV uphill in free energy, with that H adsorbed or gone as H₂ at 0.1 Pa, and always where we lack the H's energy. The layer is then taken to be complete, unless heat removes one of its molecules, or takes one over the top of a scission on a metal (other than a β hydrogen's), within a second, which may only thin it, and the precursor then has no rate. Nor has it where a form that wouldn't last crosses such a top, or loses one of two fragments other than H, sooner than it returns to the gas. Otherwise, where no form stays the surface is taken to be clean, though a few molecules may still break there, and where only another form does, whose layer wasn't calculated, the precursor has no rate. A layer is full by our own cut-off on what a further molecule gains, and a missing molecule's site is as it was before the inhibitor came. Further bonds, cross-links and reactions of a molecule's leftover ligands are left out, and only a few sorts of loss were searched. A form that has given off a by-product is assumed not to return, though on a hydroxylated oxide it might, by taking a neighbouring OH's proton.", "the_inhibitor's_fate": {"Cu(111)": {"note": "These leave out a possible way of decomposing, which wasn't searched.", "r²SCAN+rVV10": ["stays", "stays", "stays"], "rev-vdW-DF2": ["stays", "stays", "stays but may not fill its layer"], "optB88-vdW": ["stays", "stays", "stays"]}, "SiOCH": {"note": "These leave out its decomposition, which has no calculated rate.", "r²SCAN+rVV10": ["stays", "stays", "stays"], "rev-vdW-DF2": ["stays", "stays", "stays"], "optB88-vdW": ["stays", "stays", "stays"], "HSE06-D3(BJ)": ["stays", "stays", "stays"], "ωB97M-V": ["stays", "stays", "stays"]}}, "log10_of_the_precursor's_uptake_on_Cu(111)_over_that_on_SiOCH": {"without the inhibitor": {"r²SCAN+rVV10": [19.3, "13.3 to 15.9", "11.0 to 13.9"], "rev-vdW-DF2": ["13.1 to 18.3", "8.1 to 15.5", "6.9 to 13.4"], "optB88-vdW": ["10.1 to 15.0", "5.3 to 12.6", "3.9 to 11.0"], "spread": [9.2, 8.0, 7.1]}}, "at_250_C": {"the inhibitor": "By r²SCAN+rVV10, on Cu(111) the inhibitor stays, and on SiOCH it stays. On Cu(111) the layer's form lasts only if the H that it loses is carried off. On Cu(111) the layer may decompose far sooner than calculated, by a scission that wasn't searched. On SiOCH the layer that we call full hides only 12% of the face, not counting any groups of the face's own. On SiOCH no rate is given for the layer's loss by heat.", "without the inhibitor": "By r²SCAN+rVV10, on Cu(111) the precursor is taken up by reacting (CoCp(CO)₂ → C₇H₄CoO₂* + H*, by C–H scission), at about 10^2 s⁻¹, or at about 10^4 s⁻¹ if the product of another path (CoCp(CO)₂ → Co(C₅H₅)(CO)* + CO*), which can fall back, is used up at once. On Cu(111) that holds only if the H that it loses doesn't return. On SiOCH the precursor is taken up by reacting (O–H* + CoCp(CO)₂ → O–Co(CO)₂* + CpH), at under 10^-10 s⁻¹. Its calculated uptake is at least tenfold faster on Cu(111) by all 3 methods."}}, "run_times": {"about": "Measured hours of all the calculations that this pair draws on, most of which other records share. A card is a GPU.", "programs": ["dft", "dft", "PET-MAD-S 1.6.0", "dft-python", "simple-dftd3 1.7"], "r²SCAN+rVV10": {"core_hours": 2587.42}, "rev-vdW-DF2": {"core_hours": 185.18}, "optB88-vdW": {"core_hours": 207.56}, "HSE06-D3(BJ)": {"core_hours": 48.06, "card_hours": 0.1}, "ωB97M-V": {"core_hours": 420.74, "card_hours": 0.19}, "searches, and other runs": {"core_hours": 843.46, "card_hours": 0.31}}}